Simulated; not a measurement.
{"formula": "Sc3Ni8Au", "space_group": "R3m", "property": "plasma frequency and Fermi velocity", "method": {"name": "r²SCAN", "program": "The DFT code and BoltzTraP2 26.3.1", "known_error": "In our tests on 28 metals, its plasma frequencies missed the measured ones by 13% in the median and were mostly too high, most of all in the magnets Fe and FeSn, at 1.7 and 2.6 times the measured."}, "notes": ["BoltzTraP2 interpolated the bands from 144 irreducible k-points. The sums over the Fermi surface are at 300 K, without spin–orbit coupling. The plasma frequency is Drude's, unscreened. All electrons are taken to have one mean free path λ, which isn't calculated. Correlations that make electrons heavier are left out.", "These are the figures of the magnetic order that is given, and can change much with that order."], "caution": "The crystal's structure or ground state is in some doubt; see the notes after the results.", "values": {"plasma_frequency_eV": 3.07, "rms_fermi_velocity_1e5_m_per_s": 2.63, "resistivity_times_mean_free_path_1e-16_ohm_m2": 14.6, "lowest_plasma_frequency_eV": 3.01, "highest_plasma_frequency_eV": 3.09, "resistivity_times_mean_free_path_along_best_axis_1e-16_ohm_m2": 14.3, "resistivity_times_mean_free_path_along_worst_axis_1e-16_ohm_m2": 15.1, "spin_polarisation_of_current_percent": -11}, "structure": {"cell": {"a": 4.807, "c": 23.66}, "sites": [["Sc", "3a", 0, 0, 0], ["Sc", "3a", 0, 0, 0.1301], ["Sc", "3a", 0, 0, 0.5139], ["Ni", "3a", 0, 0, 0.319], ["Ni", "3a", 0, 0, 0.8185], ["Ni", "9b", 0.1666, 0.8334, 0.403], ["Ni", "9b", 0.1684, 0.8316, 0.9009], ["Au", "3a", 0, 0, 0.6338]], "relaxed_in": "r²SCAN", "starting_structure": "a calculated one from the Open Quantum Materials Database"}, "ground_state": {"method": "r²SCAN", "program": "dft", "energy_above_hull_meV_per_atom": 0, "magnetic_order": "ferromagnetic", "kind_of_order_is_decided_in_this_method": false}, "notes_on_the_results": {"notes": ["The plasma frequency is 3.09 eV in the ab plane and 3.01 along c, with a root mean square of 3.07.", "The resistivity times λ is 14.3 × 10⁻¹⁶ Ω m² in the ab plane and 15.1 along c, with a harmonic mean of 14.6.", "The mean plasma frequency is 2.04 eV for the majority spin and 2.28 eV for the minority spin, which add in squares. In these sums the two spins have 0.29 and 0.39 states per eV and atom, with root-mean-square velocities of 2.70 and 2.58 × 10⁵ m/s. With one relaxation time, the current's spin polarisation is 11%, in favour of the minority spin.", "The remaining notes are on the crystal's structure and ground state.", "The magnetic order is undecided, since the lowest states are too close to rank with confidence. DFT often gives a metal weak moments that the real one lacks, so this one's may not be real."]}, "run_times": {"this_property": ["r²SCAN single point with band energies, 3 runs (12 atoms, 500 k-points, spin-polarised): from 35 s (bands at 58 k-points) to 67 s (bands at 320 k-points) on 16 vCPUs (AMD EPYC), summing to 2.4 min.", "BoltzTraP2, band interpolation and Boltzmann transport, 2 runs (12 atoms, 18 bands): 6 s (58 irreducible k-points) and 7 s (144 irreducible k-points) on 4 vCPUs (AMD EPYC).", "Together these used 39 vCPU-minutes."]}}